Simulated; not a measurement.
{"formula": "BaBiO2I", "space_group": "Cmcm", "property": "refractive index and optical absorption", "method": {"name": "r²SCAN by independent particles, moved to HSE06's gap, without excitons, local fields, phonons or spin–orbit coupling", "program": "dft", "known_error": "In our tests on 54 crystals with direct gaps over 1.2 eV, it missed the refractive index measured below the gap by 3% on average, while Abbe numbers were about a quarter too high, and absorption near the edge was often only half the measured."}, "notes": ["If p, d or f levels of Bi and I form a band edge, spin–orbit coupling mixes them, which can brighten a weak or forbidden transition, though not one that parity forbids, and can shrink the spread between polarisations.", "The onsets share the error of HSE06's gap. In our tests on 56 compounds of Tl, Pb or Bi, HSE06 without spin–orbit coupling missed the measured gap by 0.5 eV on average, and was usually too wide.", "Coordinates of k are in the reciprocal axes of the conventional cell.", "The remaining notes are on the crystal's structure and ground state.", "With spin–orbit coupling a gap in r²SCAN is usually too narrow, so it needn't be nearer the real one than the gap without."], "caution": "Some of these results are doubtful; see the notes after them.", "structure": {"cell": {"a": 6.11, "b": 14.274, "c": 5.864}, "sites": [["Ba", "4c", 0, 0.1009, 0.25], ["Bi", "4c", 0, 0.432, 0.25], ["O", "8e", 0.2785, 0, 0], ["I", "4c", 0, 0.7527, 0.25]], "relaxed_in": "r²SCAN", "starting_structure": "a measured one from the Crystallography Open Database"}, "values": {"refractive_index_at_long_wavelengths": 2.09, "electronic_permittivity": 4.37, "refractive_index_at_589_nm": 2.16, "refractive_index_at_589_nm_by_polarisation": {"along a": 2.17, "along b": 2.1, "along c": 2.21}, "birefringence_at_long_wavelengths": 0.102, "birefringence_at_589_nm": 0.111, "abbe_number": 22, "onset_of_direct_absorption_at_1_per_μm_eV": 4.43, "onset_above_band_gap_eV": 0.43, "onset_of_direct_absorption_at_10_per_μm_eV": 4.85, "direct_absorption_at_589_nm_per_μm": 0, "efficiency_of_an_ideal_solar_cell_0.5_μm_thick_by_direct_absorption_percent": 0.0}, "ground_state": {"method": "r²SCAN", "program": "dft", "energy_above_hull_meV_per_atom": 0, "magnetic_order": "none"}, "notes_on_the_results": {"notes": ["Every transition is moved up by 0.59 eV, which makes the least direct gap 4.22 eV, as in HSE06. The band gap in HSE06 is 4.00 eV, and without phonons nothing is absorbed between the two.", "The transition across r²SCAN's least direct gap, at a point near k = (0.4, 0, 0), is forbidden or nearly so: its Kane energy 2|p|²/m is under 0.01 eV. The first transition at that point whose mean Kane energy is 1 eV or more lies 0.70 eV higher.", "Some polarisation reaches 1 per μm at 4.41 eV, and at 4.62 eV all of them do, a spread of 0.21 eV. By axis, it is first reached at 4.60 eV along a, 4.41 eV along b and 4.62 eV along c.", "Up to 11 eV, the mean ε₂, smoothed, has peaks of 7.6 at 6.0 eV, 7.3 at 6.6 eV and 5.9 at 8.6 eV.", "Spin–orbit coupling, which is left out, narrows the least direct gap by 0.39 eV, and may move the onsets by as much.", "The remaining notes are on the crystal's structure and ground state.", "Without spin–orbit coupling, a wide gap in r²SCAN of an oxide of Bi is typically within about 10% of the measured edge of absorption."]}, "run_times": {"this_property": ["HSE06 single point with band energies (10 atoms, 24 k-points, bands at 5 k-points): 15 s on 16 vCPUs (AMD EPYC).", "r²SCAN single point with independent-particle optics, 2 runs (10 atoms, 64 k-points): 13 s (1 k-point for the optics, 34 empty bands) and 3.8 min (57 empty bands) on 4 vCPUs (AMD EPYC).", "Together these used 20 vCPU-minutes."]}}